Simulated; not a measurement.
{"formula": "PtB", "space_group": "P-3m1", "property": "surface energy and work function", "of": {"face": "(0 1 -1 1)", "termination": "B, with Pt at 0.31 Å beneath it as cut"}, "method": {"name": "r²SCAN on a slab", "program": "dft", "known_error": "In our r²SCAN tests, work functions were 0.2 eV too low on average and up to 0.7 (37 faces of 16 crystals), and five elements' mean surface energies within 21% of measurement; compounds' are untested."}, "notes": ["The surface stress is rough: in our test on one face of a metal, it went from 0.8 to 1.9 N/m with the mesh and the thickness.", "The cut breaks 10.4 Pt–B (2.12 Å), 10.4 Pt–Pt (2.93 Å) and 5.2 B–B (2.04 Å) bonds per nm², for the two new faces together.", "The slab is bare and stoichiometric. A learned potential (PET-OMat) chose its cut and starting positions, from which r²SCAN relaxed it. A reconstruction may have been missed, and no other thickness was tried.", "The values leave out spin–orbit coupling."], "structure": {"cell": {"a": 3.089, "c": 5.619}, "sites": [["Pt", "2d", "1/3", "2/3", 0.2072], ["B", "2d", "1/3", "2/3", 0.5874]], "relaxed_in": "r²SCAN", "starting_structure": "a calculated one from the Open Quantum Materials Database", "slab": {"atoms": 28, "thickness_A": 16.9, "surface_cell": {"a": 3.09, "b": 6.41, "gamma": 103.9}}}, "values": {"surface_energy_J_per_m2": 1.58, "work_function_eV": 5.05, "tensile_surface_stress_averaged_over_directions_N_per_m": 2.9, "outer_atoms_move_out_from_slab_middle_A": {"B": -0.23}}, "ground_state": {"method": "r²SCAN", "program": "dft", "energy_above_hull_meV_per_atom": 9, "magnetic_order": "none"}, "run_times": {"this_property": ["The learned potential PET-OMat, first guess at the structure, which DFT may not use (4 atoms): 9 s on 4 vCPUs (AMD EPYC).", "The learned potential PET-OMat, screening and relaxations of candidate slabs, 3 runs (at most 112 atoms): from 29 s (1 face) to 1.9 min (12 faces) on 16 vCPUs (Intel Xeon), summing to 2.9 min.", "r²SCAN relaxation in a fixed cell, 3 runs (cell with vacuum): from 5 s (12 atoms, 144 k-points, 5 steps) to 59 s (28 atoms, 72 k-points, 6 steps) on 16 vCPUs, summing to 76 s.", "r²SCAN single point, 2 runs (cell with vacuum): 13 s (24 atoms, 180 k-points) and 57 s (28 atoms, 162 k-points) on 16 vCPUs.", "r²SCAN single point, 4 runs: from 15 s (4 atoms, 3,888 k-points) to 53 s (4 atoms, 4,500 k-points) on 4 vCPUs (Intel Xeon), summing to 2.3 min.", "Together these used 95 vCPU-minutes.", "These runs were for 3 cuts of its faces together."]}}